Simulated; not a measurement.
{"formula": "AgSb2TeS3", "space_group": "R-3m", "property": "optical response and colour of a metal", "method": {"name": "r²SCAN+rVV10", "program": "dft", "known_error": "In our tests on 21 metals, its reflectance near 633 nm missed the measured one by 4 percentage points in the median, but by 19 to 28 in copper, TiN and AuAl₂, and in an earlier test by 38 in VN."}, "notes": ["The spectrum is that of independent particles, without local fields or spin–orbit coupling. The free electrons' damping isn't calculated, but taken as 0.1 eV. The transitions between bands are smeared by 0.1 eV, and their lifetimes, which would smooth peaks and dips, are left out.", "A reflectance is a flat surface's at normal incidence, and the colour is that of its mirror reflection in daylight. They and ε are means over polarisations. The film is free-standing and has that mean ε, and the sunlight is AM1.5G. The sphere is far smaller than the wavelength, and a value for a range is a mean over photon energy.", "The lowest plasmon is taken as the first energy at which ε₁ rises through zero with an ε₂ under 2, or under 5 if that zero is sharp. The strongest peak of energy loss can lie far higher. Over 8 eV ε₁ often grazes zero, so the plasmon can be many eV wide, and another zero could have counted. Its energy hasn't been tested against measurement."], "structure": {"cell": {"a": 7.933, "c": 19.776}, "sites": [["Ag", "6c", 0, 0, 0.4146], ["Sb", "3a", 0, 0, 0], ["Sb", "9d", 0.5, 0, 0.5], ["Te", "6c", 0, 0, 0.2649], ["S", "18h", 0.155, 0.845, 0.0891]], "relaxed_in": "r²SCAN+rVV10", "starting_structure": "a calculated one from the Alexandria database"}, "values": {"unscreened_plasma_energy_of_free_electrons_eV": 1.84, "least_unscreened_plasma_energy_over_polarisations_eV": 1.71, "polarisation_of_plasmon_and_onset": "across c", "lowest_plasmon_eV": 16.43, "interband_onset_eV": null, "reflectance_percent": {"450 nm": 44, "550 nm": 41, "633 nm": 40, "650 nm": 39}, "permittivity_at_633_nm": {"ε1": 17, "ε2": 6.6}, "interband_ε2": {"0.5 eV": 16, "0.75 eV": 6.0, "1 eV": 2.2, "1.25 eV": 2.5, "1.5 eV": 2.9, "2 eV": 7.3, "3 eV": 15, "5 eV": 8.9}, "colour_CIELAB": {"L*": 71, "a*": -1, "b*": -2, "C*": 3}, "sunlight_absorbed_by_an_opaque_piece_percent": 62, "daylight_through_a_10_nm_film_percent": 33, "width_of_hyperbolic_range_eV": 0.0, "absorption_of_a_small_sphere_in_water_um2_per_um3": {"400 to 700 nm": 6.3, "700 to 1350 nm": 2.1}, "mean_interband_ε2_from_800_to_2500_nm": 5.0}, "ground_state": {"method": "r²SCAN+rVV10", "program": "dft", "energy_above_hull_meV_per_atom": 86, "magnetic_order": "none"}, "notes_on_the_results": {"notes": ["The free electrons' plasma energy is 1.84 eV (1.9 across c and 1.7 along c). The plasmon is given for light polarised across c, where the crystal conducts best. That polarisation's ε₁ first rises through zero at 0.86 eV, but with an ε₂ of 4.8 that is too damped to count as a plasmon. With such a loss a zero counts only if its width is under a fifth of its energy, and this one's width is 0.25 eV, which depends on the assumed damping. The lowest zero that is sharp, or has little loss, is the plasmon at 16.43 eV.", "Up to 8 eV, the mean ε₂ of the transitions between bands has a local peak of 24 at 3.5 eV. For light polarised across c, the ε₂ of the transitions between bands is already over 1 at 0.3 eV, the lowest energy that is looked at, so no onset is given. A clear window, in which it stays under 1 just above the plasmon, is looked for only where the plasmon lies under 5 eV.", "Between 0.5 and 5 eV, a small sphere of it in water absorbs with its most prominent peak at 0.83 eV, where its cross-section for each volume is 9.3 μm² per μm³ and ε is −1.2 + 5.6i for the polarisation that absorbs most. By 5 eV that cross-section has risen further, to 60. The sphere's plasmon needs ε₁ near −3.5 and a small ε₂.", "From 0.52 eV to 0.86 eV, ε₁ is negative for one polarisation and positive for another, and that is the widest of several such stretches. But to count as hyperbolic it has to be larger in size than ε₂ in both, and no such range is 0.05 eV wide. Within that stretch it comes nearest at 0.72 eV, where ε is −5.7 + 11i across c and 6.5 + 3.1i along c."]}, "run_times": {"this_property": ["r²SCAN+rVV10 single point with independent-particle optics (14 atoms, 6×6×6 k-mesh, 183 bands, k·p interpolation between the k-points): 35 s on 16 vCPUs (AMD EPYC)."]}}